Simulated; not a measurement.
{"formula": "Nb2MoRu5B2", "space_group": "P4/mbm", "property": "orbital make-up of the electronic states", "method": {"name": "r²SCAN, with Löwdin's projections of the states", "program": "our DFT code", "known_error": "In our tests on 61 crystals, our DFT code and VASP agreed within 0.05 eV on a centre and 1 point on a share nine times in ten, but another choice of orbitals often changes a share by 10 to 60% of itself, and typically moves a centre by 0.1 eV, or by 0.3 for an early metal's d and 0.7 for a metal's p."}, "notes": ["Our DFT code projects the states on free atoms' orbitals, made orthogonal by Löwdin's method, and our own script averages over energy, so counts and shares are approximate.", "A shell's centre is the mean energy of the middle 80% of its filled states, over all its element's atoms, and its marks are the means around their 10% and 90% points. Its count includes its share of the bonds, so a formally empty shell has one too.", "Energies are from the Fermi level, and states are counted down to −12 eV, or −17 for Nb 4d, Mo 4d and B 2p. A shell may have gaps between its marks, so its centre is a mean and needn't be a level. Weight in a distant band can pull a mark far out, and the centre too.", "Densities of states are of both spins, and are converged to about 5%, except beside narrow peaks and in dips. Those at the Fermi level are averaged over about 0.1 eV, so beside a steep edge they take in its tail.", "The rest of the states lies in shells that aren't named, such as most elements' outer s, or in no orbital, as between the atoms. Most metals' empty p shells aren't projected on, so their neighbours' counts and shares take in part of that weight."], "structure": {"cell": {"a": 9.438, "c": 2.937}, "sites": [["Nb", "4g", 0.1772, 0.6772, 0], ["Mo", "2a", 0, 0, 0], ["Ru", "2c", 0, 0.5, 0.5], ["Ru", "8j", 0.071, 0.2192, 0.5], ["B", "4g", 0.379, 0.879, 0]], "relaxed_in": "r²SCAN", "starting_structure": "a calculated one from the Alexandria database"}, "values": {"filled_shells": {"Nb 4d": {"electrons_per_atom": 4.0, "centre_eV": -2.94, "lower_mark_eV": -5.6, "upper_mark_eV": -0.8}, "Mo 4d": {"electrons_per_atom": 5.0, "centre_eV": -3.39, "lower_mark_eV": -5.4, "upper_mark_eV": -0.8}, "Ru 4d": {"electrons_per_atom": 7.2, "centre_eV": -3.38, "lower_mark_eV": -6.0, "upper_mark_eV": -1.2}, "B 2p": {"electrons_per_atom": 2.4, "centre_eV": -4.78, "lower_mark_eV": -6.7, "upper_mark_eV": -1.7}}, "states_at_the_fermi_level_per_eV_per_atom": 0.28, "mean_states_per_eV_per_atom_in_ranges_from_the_fermi_level": {"−1.5 to 0 eV": 0.6, "−0.3 to 0 eV": 0.39, "0 to 0.3 eV": 0.24, "0 to 1.5 eV": 0.84}, "shares_at_the_fermi_level_percent": {"Ru 4d": 40, "Nb 4d": 28, "Mo 4d": 26, "B 2p": 2, "the rest": 5}, "states_at_the_fermi_level_per_eV_per_atom_of_its_element": {"Nb 4d": 0.39, "Mo 4d": 0.73, "Ru 4d": 0.22, "B 2p": 0.03}}, "ground_state": {"method": "r²SCAN", "program": "our DFT code", "energy_above_hull_meV_per_atom": 1, "magnetic_order": "none"}, "notes_on_the_results": {"notes": ["Within 1.5 eV of the Fermi level the density of states, per eV and atom and averaged over about 0.1 eV, is highest (1.47) at +0.95 eV. Within 1.5 eV of the Fermi level it is lowest (0.23) at +0.20 eV."]}, "run_times": {"this_property": ["Our DFT code, r²SCAN single point with density of states (20 atoms, 192 k-points, 1,078-point k-mesh for the density of states): 35 s on 16 vCPUs (AMD EPYC)."]}}